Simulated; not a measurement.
{"formula": "Ca2AgZn5", "space_group": "Cmcm", "property": "plasma frequency and Fermi velocity", "method": {"name": "r²SCAN", "program": "The DFT code and BoltzTraP2 26.3.1", "known_error": "In our tests on 28 metals, its plasma frequencies missed the measured ones by 13% in the median and were mostly too high, most of all in the magnets Fe and FeSn, at 1.7 and 2.6 times the measured."}, "notes": ["BoltzTraP2 interpolated the bands from 2024 irreducible k-points. The sums over the Fermi surface are at 300 K, without spin–orbit coupling. The plasma frequency is Drude's, unscreened. All electrons are taken to have one mean free path λ, which isn't calculated. Correlations that make electrons heavier are left out."], "values": {"plasma_frequency_eV": 4.47, "rms_fermi_velocity_1e5_m_per_s": 5.93, "resistivity_times_mean_free_path_1e-16_ohm_m2": 15.8, "lowest_plasma_frequency_eV": 3.61, "highest_plasma_frequency_eV": 4.92, "resistivity_times_mean_free_path_along_best_axis_1e-16_ohm_m2": 13.5, "resistivity_times_mean_free_path_along_worst_axis_1e-16_ohm_m2": 22.8}, "structure": {"cell": {"a": 4.341, "b": 16.172, "c": 9.057}, "sites": [["Ca", "4a", 0, 0, 0], ["Ca", "4c", 0, 0.1996, 0.25], ["Ag", "4c", 0, 0.5568, 0.25], ["Zn", "4c", 0, 0.3956, 0.25], ["Zn", "8f", 0, 0.1842, 0.6114], ["Zn", "8f", 0, 0.3436, 0.518]], "relaxed_in": "r²SCAN", "starting_structure": "a calculated one from the Alexandria database"}, "ground_state": {"method": "r²SCAN", "program": "dft", "energy_above_hull_meV_per_atom": 23, "magnetic_order": "none"}, "notes_on_the_results": {"notes": ["The plasma frequency is 4.92 eV along c, 4.76 along a and 3.61 along b, with a root mean square of 4.47. On their own k-mesh, these sums have 0.43 states per eV and atom at the Fermi level.", "The resistivity times λ is 13.5 × 10⁻¹⁶ Ω m² along c, 13.9 along a and 22.8 along b, with a harmonic mean of 15.8."]}, "run_times": {"this_property": ["r²SCAN single point with band energies, 10 runs (16 atoms, 160 k-points): from 17 s (bands at 64 k-points) to 54 s (bands at 1,012 k-points) on 16 vCPUs (AMD EPYC), summing to 5.7 min.", "BoltzTraP2, band interpolation and Boltzmann transport, 5 runs (16 atoms, 10 bands): from 3 s (64 irreducible k-points) to 22 s (2,024 irreducible k-points) on 4 vCPUs (AMD EPYC), summing to 44 s.", "Together these used 94 vCPU-minutes."]}}